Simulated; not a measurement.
{"property": "capture of carriers at a defect's level", "host": "silicon", "formula": "Si", "space_group": "Fd-3m", "defect": "In on a site of Si next to an interstitial C", "symbol": "In_Si–C_i", "level": "(0/-1)", "series": ["Capture at the levels of In_Si–C_i in silicon", "Capture at the (0/-1) level of In_Si in silicon, alone and with a neighbouring defect", "Capture at the (0/-1) level of C_i in silicon, alone and with a neighbouring defect"], "method": "Every value is calculated by DFT, and not measured, in our plane-wave PAW DFT code. Each is under its method's name: the screened hybrid HSE06; DD-r²SCAN, which is r²SCAN with a share of 1/ε∞ = 0.089 of unscreened exact exchange; the middle-range hybrid HISS; or plain r²SCAN, whose gap is too narrow. The cell has 216 sites, on r²SCAN's lattice, with a shifted 2×2×2 k-mesh and smooth cutoffs centred on 390 eV (HSE06, DD-r²SCAN, HISS and r²SCAN). Each charge's start came from a search of many sites, shapes and spins in r²SCAN and HSE06, on an earlier build. HSE06 relaxed those starts. To find two states that a downhill path joins, one charge's structure is then given the other charge and relaxed. Each method relaxed both states at those spins, and followed each along the line through the minima, with closed shells kept unpolarised. Lower electronic states were searched for at both minima's structures, and not at the other points. The points take a looser SCF tolerance than the default, which moved a test's energy by under 0.2 meV. Where the carrier leaves its orbital on the defect, the difference of the two curves is extended as a straight line. Levels have Kumagai and Oba's correction (Phys. Rev. B 89, 195205), and count from that method's own band edges. Cross-sections follow Alkauskas, Yan and Van de Walle (Phys. Rev. B 90, 075202), on each method's anharmonic curves. All take HSE06's electron–phonon coupling with the bands within 26 meV of the edge, uncorrected for the cell's charge, and a point charge's Sommerfeld factor at HSE06's harmonic mean mass. That analysis is by our own code. There is no spin–orbit coupling, dispersion term, vibrational entropy or narrowing of the gap by vibrations.", "lab_check": {"result": "This kind missed most of the marks that were set before it was compared with measurements. Only its levels passed. The figures are HSE06's, mostly for Si, Ge and GaN, and no gate oxide or silicon nitride was checked.", "levels": "Passed in HSE06 and DD-r²SCAN, and missed in the other two. 55 of 57 were found, and missed by 0.13 eV on average (10% of the gap), and by up to 0.67. DD-r²SCAN's missed by 0.13, HISS's by 0.18 and r²SCAN's by 0.28. Differences within a host missed by 0.14 eV, which is 90% of their mean size, though those over 0.2 eV had the right sign in 93% of pairs. The only three in oxides (Ga₂O₃ and ZnO) were all about 0.4 eV too shallow (34 to 71% of their depth). HSE06's gaps of GaN and AlN are 8% too narrow, and the other hybrids' 5 to 16% too wide. Oxides' gaps may be further off.", "relaxation_energies": "Missed. 20 were too large by 0.17 eV on average (53% of the measured mean), as an offset and not a factor, and the other hybrids' were larger still. In GaN about 0.07 eV of that comes from how the measured ones are defined. Changes within a host were good to 28%, and those over 0.1 eV had the right sign in 96% of pairs. Ten phonon energies were 37% too low, largely as they leave out the ions beyond the cell.", "light": "Missed. All 16 energies were too low, by 0.45 eV on average (17%; DD-r²SCAN's missed by 12% and HISS's by 11%) and by up to 1.3 in ZnO, though changes over 0.2 eV within a host all had the right sign. Ten widths in GaN were within 11% on average, but their order was unreliable.", "cross_sections": "Missed badly. 30 of 44 got a value. The 16 that release under three times their relaxation energy were off by a median factor of 10, and by up to 10⁵. The other 14 were off by a median factor of about 6,000, and by up to 10¹⁰ or more, nearly all too low, as were all 7 at attractive centres.", "barriers": "Missed. The cross-sections' own had a value for only 11, which missed by 0.02 eV on average, or as much as their size. Of the 16 classical barriers on the curves, 8 were under 0.1 eV, and the rest were 0.12 to 2.3 eV. So a high barrier or a small cross-section here doesn't show that the real capture is slow."}, "known_error": "A random sample, of 69 levels of 25 defects, was repeated in HSE06 in a cell about twice as large, at one k-point. In gaps over 2 eV the levels moved by 0.3% of the gap on average, the relaxation energies by 1.5% of their mean and the barriers by 5% of theirs. In narrower gaps those were 1.3%, 7% and 27%, the last mostly in a few cases. Cross-sections typically moved under twofold, but at worst by over 10⁵ (in Ge). By the later, fuller set of those repeats, about one in nine distances between the minima, and one in seven Huang–Rhys factors, moved by 10% or more. Searching 26 crossings in all coordinates changed their barriers by about 20% of their mean, and lowered 5 by over 0.1 eV. In a small cell, VASP's HSE06 repeated 172 sums of the two relaxation energies to 0.3% of their mean in the wider gaps, and to 0.5% in the narrower. In one more it ended in another electronic state, and was 55% higher. A barrier that rests on an extended curve is rough. Searching 61 defects again, with three times the random moves, found a lower state at 7 of their 183 stable charges (4%).", "definitions": "Q is the mass-weighted distance along the straight line from the higher charge's minimum (x = 0) to the lower's (x = 1). A charge's relaxation energy is its energy at the other's structure above its own minimum. Its phonon energy is from the cell's curvature along Q about that minimum, and its Huang–Rhys factor counts the phonons in its relaxation. A barrier on the curves is the least classical energy at which the two states meet, with the carrier at its band's edge. Tunnelling or a crossing off the line can make a real activation energy far lower, and a repulsive centre's field adds to it. Marcus's is (released − λ)²/4λ, for the mean relaxation energy λ, where the two are within twofold. A capture is inverted if it releases more than the final charge's relaxation energy. Light's energies are vertical ones, between the level and that band's edge. They're given where they lie in the gap and both charges keep the carrier on the defect, and don't show that it glows. A width is at half height, for a Gaussian. It takes one vibration along the line for all those in the cell, and so is narrower than they would give wherever soft and stiff ones both take part. A cross-section is for direct capture by many phonons alone, into one final structure, and is the coefficient over √(3kT/m), with the density-of-states mass. It leaves out capture through excited or hydrogen-like states, other vibrations, Auger capture and light, so a real one can be far larger. The carrier is taken to be in its band, though many oxides trap holes by themselves. A host's atom between the sites, with an empty site beside it, has sometimes just swung aside by about 1 Å, with its bonds whole. A small v is a vacancy.", "notes_with_values_in_HSE06_unless_they_name_another_method": ["Some of these results are doubtful; see the notes after them."], "band_gap_eV": {"HSE06": 1.14, "DD-r²SCAN": 1.15, "HISS": 1.42, "r²SCAN": 0.77}, "level_above_valence_band_eV": {"HSE06": 0.66, "DD-r²SCAN": 0.66, "HISS": 0.88, "r²SCAN": 0.44}, "distance_between_the_minima_u½Å": {"HSE06": 0.98, "DD-r²SCAN": 0.95, "HISS": 1.05, "r²SCAN": 0.88}, "longest_move_of_an_atom_Å": {"HSE06": 0.09, "DD-r²SCAN": 0.08, "HISS": 0.09, "r²SCAN": 0.08}, "states": [{"charge": 0, "net_spin_μB": 1, "structure_in_HSE06": "One C lies between the sites, with 3 Si at 1.79 to 1.83 Å. One In lies 0.34 Å from a 4-fold site of Si, with 5 Si at 2.53 to 3.03 Å. Those two atoms are 3.92 Å apart. Of the host's other atoms, these have drawn apart: Si–Si from 2.36 to 3.28 Å.", "relaxation_energy_eV": {"HSE06": 0.1, "DD-r²SCAN": 0.1, "HISS": 0.13, "r²SCAN": 0.08}, "phonon_energy_meV": {"HSE06": 29, "DD-r²SCAN": 30, "HISS": 31, "r²SCAN": 29}, "Huang_Rhys_factor": {"HSE06": 3.4, "DD-r²SCAN": 3.2, "HISS": 4.1, "r²SCAN": 2.7}}, {"charge": -1, "net_spin_μB": 0, "structure_in_HSE06": "One C lies between the sites, with 3 Si at 1.75 to 1.78 Å. One In lies 0.38 Å from a 4-fold site of Si, with 5 Si at 2.54 to 3.06 Å. Those two atoms are 3.88 Å apart. Of the host's other atoms, these have drawn apart: Si–Si from 2.36 to 3.18 Å.", "relaxation_energy_eV": {"HSE06": 0.1, "DD-r²SCAN": 0.1, "HISS": 0.13, "r²SCAN": 0.08}, "phonon_energy_meV": {"HSE06": 30, "DD-r²SCAN": 31, "HISS": 32, "r²SCAN": 30}, "Huang_Rhys_factor": {"HSE06": 3.4, "DD-r²SCAN": 3.2, "HISS": 4.1, "r²SCAN": 2.7}}], "electron_capture": {"reaction": "In_Si–C_i(0) + e⁻ → In_Si–C_i(-1)", "centre": "neutral", "energy_released_eV": {"HSE06": 0.48, "DD-r²SCAN": 0.49, "HISS": 0.55, "r²SCAN": 0.33}, "barrier_on_the_curves_eV": {"HSE06": 0.38, "DD-r²SCAN": 0.42, "HISS": 0.35, "r²SCAN": 0.2}, "Marcus's_barrier_eV": {"HSE06": 0.36, "DD-r²SCAN": 0.39, "HISS": 0.34, "r²SCAN": 0.19}, "emitted_light_eV": {"HSE06": 0.38, "DD-r²SCAN": 0.39, "HISS": 0.42, "r²SCAN": 0.25}, "its_width_at_0_K_eV": {"HSE06": 0.13, "DD-r²SCAN": 0.13, "HISS": 0.15, "r²SCAN": 0.11}, "absorbed_light_that_frees_the_carrier_eV": {"HSE06": 0.58, "DD-r²SCAN": 0.58, "HISS": 0.67, "r²SCAN": 0.41}, "doubts_on_the_cross_section": "In HSE06 the capture releases over three times its relaxation energy, where one vibration gives far too little, and other routes usually take over.", "direct_multiphonon_cross_section_at_300_K_cm²": {"HSE06": 1.9e-18, "DD-r²SCAN": 1e-18, "HISS": 2.6e-18, "r²SCAN": 7.9e-17}, "its_range_among_the_hybrids_in_decades": 0.4, "in_HSE06": {"coupling_eV_per_u½Å": 0.018, "coupling_taken_at": "In_Si–C_i(-1)", "Sommerfeld_factor_at_300_K": 1.0, "coefficient_at_300_K_cm³_per_s": 3.9e-11, "cross_section_cm²": {"150 K": 2.2e-19, "450 K": 9.7e-18}, "its_activation_energy_near_300_K_eV": 0.1}}, "hole_capture": {"reaction": "In_Si–C_i(-1) + h⁺ → In_Si–C_i(0)", "centre": "attractive", "energy_released_eV": {"HSE06": 0.66, "DD-r²SCAN": 0.66, "HISS": 0.88, "r²SCAN": 0.44}, "barrier_rests_on_an_extended_curve_in": "HSE06, DD-r²SCAN, HISS and r²SCAN", "barrier_on_the_curves_eV": {"HSE06": "0.9 to 1.5, by where the extension begins", "DD-r²SCAN": 1.07, "HISS": 1.62, "r²SCAN": 0.64}, "Marcus's_barrier_eV": {"HSE06": 0.77, "DD-r²SCAN": 0.82, "HISS": 1.08, "r²SCAN": 0.41}, "emitted_light_eV": {"HSE06": 0.56, "DD-r²SCAN": 0.56, "HISS": 0.75, "r²SCAN": 0.36}, "its_width_at_0_K_eV": {"HSE06": 0.13, "DD-r²SCAN": 0.13, "HISS": 0.15, "r²SCAN": 0.11}, "absorbed_light_that_frees_the_carrier_eV": {"HSE06": 0.76, "DD-r²SCAN": 0.76, "HISS": 1.01, "r²SCAN": 0.52}, "doubts_on_the_cross_section": "An attractive centre often captures much faster through its hydrogen-like states.", "direct_multiphonon_cross_section_at_300_K_cm²": {"DD-r²SCAN": 1.5e-21, "HISS": 3e-24, "r²SCAN": 2.1e-18}, "its_range_among_the_hybrids_in_decades": 2.7, "in_HSE06": {"coupling_eV_per_u½Å": 0.021, "coupling_taken_at": "In_Si–C_i(0)", "Sommerfeld_factor_at_300_K": 6.9}}, "agreement_between_methods": {"the_level_lies": {"in the gap's upper half": "HSE06, DD-r²SCAN, HISS and r²SCAN"}, "the_lower_barrier_on_the_curves_is": {"the electron's": "DD-r²SCAN, HISS and r²SCAN"}, "the_electron's_capture_is": {"inverted": "HSE06, DD-r²SCAN, HISS and r²SCAN"}, "the_hole's_capture_is": {"inverted": "HSE06, DD-r²SCAN, HISS and r²SCAN"}, "range_of_λ_among_the_hybrids_as_percent_of_its_mean": 30}, "atoms_in_HSE06": {"orbital_that_takes_the_carrier": "By Löwdin's projections at x = 0.5 and one k-point, which can make like atoms differ, it has 48% on C1 (mostly p), and 6% on the half of the atoms that is furthest from the defect.", "bonds_and_near_distances_that_change_most_Å_from_0_to_-1": ["Si3–C1 1.829 → 1.781", "Si1–C1 1.792 → 1.754", "Si1–In1 3.027 → 3.062", "Si2–C1 1.806 → 1.776", "Si1–Si3 2.482 → 2.460", "Si3–In1 2.740 → 2.721"], "columns": "atom | place at x = 0, in Å from the defect's middle | move to x = 1, in Å | moments at x = 0 and 1, in μB", "nearest_atoms": ["In1 | 1.32 -1.32 0.58 | -0.03 0.03 -0.02 | 0.00 0.00", "C1 | -1.32 1.32 -0.58 | 0.00 0.00 -0.03 | 0.43 0.00", "Si1 | -0.79 0.79 1.05 | -0.06 0.06 -0.04 | 0.05 0.00", "Si2 | -2.55 2.55 -1.09 | 0.02 -0.02 -0.01 | 0.05 0.00", "Si3 | -0.12 0.12 -1.25 | -0.03 0.03 0.01 | 0.05 0.00", "Si4 | 3.01 -0.08 1.99 | -0.01 -0.01 0.00 | 0.00 0.00", "Si5 | 0.08 -3.01 1.99 | 0.01 0.01 0.00 | 0.00 0.00", "Si6 | 2.86 -2.86 -0.90 | -0.01 0.01 0.01 | 0.00 0.00"]}, "curves_in_HSE06": {"columns": "x | Q in u½Å | the cell's energy in eV above its own minimum, of In_Si–C_i(0) | of In_Si–C_i(-1). Brackets mark a point that the curve leaves out, as one charge's electrons are changing their state there or before it, and a dash one that wasn't obtained.", "points": ["-5.46 | -5.37 | 2.573 | (3.493)", "-3.91 | -3.85 | 1.383 | 2.156", "-2.51 | -2.47 | 0.589 | 1.158", "-1.19 | -1.17 | 0.136 | 0.471", "0.00 | 0.00 | 0.000 | 0.102", "0.25 | 0.25 | 0.006 | 0.058", "0.50 | 0.49 | 0.025 | 0.026", "0.75 | 0.74 | 0.056 | 0.007", "1.00 | 0.98 | 0.099 | 0.000", "2.16 | 2.13 | 0.472 | 0.146", "3.35 | 3.29 | (1.126) | 0.611", "4.51 | 4.44 | (1.963) | 1.410", "5.72 | 5.63 | – | 2.611"]}, "host_crystal": {"primitive_cell_Å": ["0.0000 2.7221 -2.7221", "-2.7221 -2.7221 0.0000", "0.0000 2.7221 2.7221"], "supercell_matrix": [[-3, -6, -3], [-3, 0, 3], [-3, 0, -3]], "nearest_image_Å": 16.3, "means_over_directions_in_HSE06": {"optical_permittivity": 11.22, "static_permittivity": 11.2}, "masses_of_one_band_and_valley_in_HSE06": {"electron": {"density_of_states": 0.32, "harmonic_mean": 0.26}, "hole": {"density_of_states": 0.57, "harmonic_mean": 0.22}}}, "notes_on_the_results": {"notes_with_values_in_HSE06_unless_they_name_another_method": ["In HSE06 the range of the hole's barrier includes an extension from a point at which two orbitals seem to mix, which tends to be too high."]}, "run_times": ["HSE06 relaxation and search for lower electronic states in our DFT code, 3 runs (217 atoms): 35 to 51 s each on one H100.", "HSE06 in our DFT code: both charges' relaxations, the points of both curves, and the searches for lower electronic states (217 atoms): 376 s on one H100.", "HSE06 relaxation of the perfect supercell, and band edges in the primitive cell, in our DFT code (216 atoms): 16 s on one H200.", "HSE06 electron–phonon couplings with the band edges in our DFT code (217 atoms): 346 s on one H100.", "DD-r²SCAN in our DFT code: both charges' relaxations, the points of both curves, and the searches for lower electronic states (217 atoms): 476 s on one H100.", "DD-r²SCAN relaxation of the perfect supercell, and band edges in the primitive cell, in our DFT code (216 atoms): 20 s on one H200.", "HISS in our DFT code: both charges' relaxations, the points of both curves, and the searches for lower electronic states (217 atoms): 546 s on one H100.", "HISS relaxation of the perfect supercell, and band edges in the primitive cell, in our DFT code (216 atoms): 29 s on one H200.", "r²SCAN in our DFT code: both charges' relaxations, the points of both curves, and the searches for lower electronic states (217 atoms): 2,604 s on 32 vCPUs (AMD EPYC 9755).", "r²SCAN relaxation of the perfect supercell, and band edges in the primitive cell, in our DFT code (216 atoms): 44 s on 32 vCPUs (AMD EPYC)."]}